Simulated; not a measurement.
{"formula": "Mg2Si", "space_group": "Fm-3m", "property": "the gap in a hybrid whose exact exchange follows the crystal's screening at every distance", "method": {"name": "a range-separated dielectric-dependent hybrid, starting from the crystal as relaxed in r²SCAN", "program": "dft", "run_in": "DD-RSH-CAM", "in_general": "DD-RSH-CAM (Chen et al., 2018, Phys. Rev. Materials 2, 073803) has full exact exchange at short range, and at long range a share 1/ε∞, by r²SCAN. Elements beyond Ni bring spin–orbit coupling, except beside some lanthanides. Zero-point motion is omitted. On 37 semiconductors without O or Cu, at measured cells, its mean error was 0.16 eV, and plain HSE06's 0.22. Many oxides' gaps are 0.5 to 1 eV too wide. The DFT code gives the permittivity, the screening and the levels. Our own scripts fit the range, and find the band edges, taking levels between the k-mesh's points from a like hybrid of shorter range."}, "notes": ["The DFT code calculated the crystal as relaxed in r²SCAN, with no atom moved, and made its orbitals self-consistent in the dielectric-dependent hybrid DD-RSH-CAM. Here its share of exact exchange falls from 100% at short range to 7.8% at long range, and the rest is PBE's. The share is half way down when two electrons are 0.42 Å apart.", "The share at long range is the inverse of the electronic permittivity, which by perturbation theory in r²SCAN is 12.8."], "values": {"band_gap_by_DD-RSH-CAM_in_eV": 0.54, "excess_of_the_least_direct_gap_over_the_band_gap_by_DD-RSH-CAM_in_eV": 1.87, "electronic_permittivity_by_r²SCAN": 12.77, "inverse_range_of_the_screening_in_Å⁻¹": 1.13}, "structure": {"cell": {"a": 6.338}, "sites": [["Mg", "8c", 0.25, 0.25, 0.25], ["Si", "4a", 0, 0, 0]], "relaxed_in": "r²SCAN", "starting_structure": "a measured one from the Crystallography Open Database"}, "notes_on_the_results": {"notes": ["The inverse range, μ = 1.13 Å⁻¹, is fitted to the screening, as calculated at 282 wavevectors in the random-phase approximation on r²SCAN's bands.", "Band gap in DD-RSH-CAM, without spin–orbit coupling: 0.54 eV, indirect, from Γ to X. The least direct gap is 2.41 eV, at Γ."]}, "run_times": {"this_calculation": ["r²SCAN DFPT permittivity and Born charges with their ground state (3 atoms, 6×6×6 k-mesh, 8×8×8 k-mesh for the field's response in a reduced basis): 19 s on 4 vCPUs (Intel Xeon).", "RPA@r²SCAN dielectric matrix at one q-point with its ground state (3 atoms, 2×2×2 k-mesh, 571 empty bands, 150 eV screening cutoff): 2 s on 4 vCPUs (Intel Xeon).", "DD-RSH-CAM single point (3 atoms, 6×6×6 k-mesh): 4 s on 16 vCPUs (Intel Xeon).", "DD-RSH-CAM's screened stand-in single point with band energies (3 atoms, 6×6×6 k-mesh, bands at 1 k-point): 5 s on 16 vCPUs (Intel Xeon).", "Together these used 3.8 vCPU-minutes."]}}